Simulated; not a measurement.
{"formula": "SiSe2", "space_group": "P2_1/c", "property": "point defect", "of": {"defect": "interstitial Se"}, "method": {"name": "HSE06 supercell at one k-point, with the atoms held where r²SCAN+rVV10 left them after a search in PBEsol, and corrected for its size", "program": "VASP 6.6.1, with our DFT code for the band gap and the permittivities, and pydefect 0.10.1 for the correction"}, "notes": ["Charges from +2 to −2 were calculated, in a supercell of 96 atoms whose images lie 13.7 Å apart. There, at one mean-value k-point, away from Γ, VASP relaxed 19 defect structures with PBEsol, and then, with r²SCAN+rVV10, the best at each charge that the defect held. A relaxation stops, often at its first step in the second functional, once it is predicted to gain under 4 meV more in the first or 8 meV in the second, and that gain is counted. One that runs out of steps may have up to 50 meV left. The size correction (after Kumagai and Oba) uses a static permittivity of 4.4 to 8.0 by axis.", "VASP then ran HSE06 on six of the defect's structures and on the perfect cell, with the atoms held. Those are the states that were stable in r²SCAN or might become so, and the hybrid hasn't tested any other charge. The valence-band top is the perfect cell's highest level, moved by r²SCAN's step from its k-point to the true top, and the gap of 3.1 eV is HSE06's by our DFT code.", "Each charge's spin was chosen at a k-point that splits degenerate levels, and in PBEsol unless another came close there, so a higher one may be the true one. Only its likeliest places were calculated, so a lower one may have been missed. Only the nearest neighbours are listed, so longer bonds may be left out.", "The remaining notes are on the crystal's structure and ground state.", "A crystal with this formula and space group has been made, but this one began from another, predicted structure, and needn't have the same arrangement of atoms.", "The gap in r²SCAN+rVV10 is typically 20 to 30% too narrow, by our tests."], "caution": "Some of these results are doubtful; see the notes after them.", "values": {"host_band_gap_eV": 3.09, "stable_charges": [2, 1, 0, -1, -2], "transition_levels": [{"charges": "+2/+1", "above_valence_band_eV": 0.0, "below_conduction_band_eV": 3.08}, {"charges": "+1/0", "above_valence_band_eV": 0.22, "below_conduction_band_eV": 2.86}, {"charges": "0/-1", "above_valence_band_eV": 2.86, "below_conduction_band_eV": 0.22}, {"charges": "-1/-2", "above_valence_band_eV": 2.87, "below_conduction_band_eV": 0.22}]}, "structure": {"cell": {"a": 6.877, "b": 16.45, "c": 11.982, "beta": 90.69}, "sites": [["Si", "4e", 0.1616, 0.1543, 0.2789], ["Si", "4e", 0.1658, 0.5034, 0.2927], ["Si", "4e", 0.3355, 0.1507, 0.7227], ["Si", "4e", 0.336, 0.693, 0.2247], ["Se", "4e", 0.0888, 0.6707, 0.0996], ["Se", "4e", 0.1617, 0.0274, 0.2011], ["Se", "4e", 0.161, 0.2467, 0.1384], ["Se", "4e", 0.2236, 0.1119, 0.8938], ["Se", "4e", 0.281, 0.0347, 0.6219], ["Se", "4e", 0.3324, 0.6092, 0.3757], ["Se", "4e", 0.3379, 0.676, 0.7879], ["Se", "4e", 0.4177, 0.171, 0.3986]], "relaxed_in": "r²SCAN+rVV10", "starting_structure": "a guess, made by putting other elements into another crystal's structure, and relaxing or resizing it with learned potentials"}, "ground_state": {"method": "r²SCAN+rVV10", "program": "our DFT code", "energy_above_hull_meV_per_atom": 0, "magnetic_order": "none"}, "notes_on_the_results": {"notes": ["As the Fermi level rises through the gap, the defect's charge goes from +2 to +1, then 0, then −1, then −2. (+2/+1) lies 0.00 eV above the valence-band top and 3.08 eV below the conduction-band bottom. (+1/0) lies 0.22 eV above the valence-band top and 2.86 eV below the conduction-band bottom. (0/−1) lies 2.86 eV above the valence-band top and 0.22 eV below the conduction-band bottom. (−1/−2) lies 2.87 eV above the valence-band top and 0.22 eV below the conduction-band bottom.", "Counting from the valence-band top, the study from r²SCAN+rVV10's energies, in the same gap, has (+1/0) at 0.33 eV; (0/−1) at 2.69 eV; (−1/−2) at 2.82 eV.", "At a charge of −2, it has 1 Si at 2.21 Å, and 2 Se atoms have moved 0.7 to 0.8 Å away from it. At a charge of −1, with one unpaired electron and 88% of the atoms' spin on two Se, it has 1 Si at 2.19 Å, and one Se atom has moved 1.2 Å away from it. At a charge of 0, it has 1 Si at 2.27 Å and 1 Se at 2.35 Å, and one Se atom has moved 1.3 Å away from it. At a charge of +1, with one unpaired electron and 76% of the atoms' spin on three Se, it has 1 Si at 2.29 Å and 1 Se at 2.31 Å, and one Se atom has moved 1.1 Å away from it. At a charge of +2, it has 4 Se at 2.61 to 2.92 Å, and 2 Se atoms have moved 0.8 to 0.9 Å towards it.", "That near the valence-band top, and at so high a charge, (+2/+1) may not lie in the gap at all, given the error of the correction for the cell's size. That near the conduction-band bottom, and at so high a charge, (−1/−2) may not lie in the gap at all, given the error of the correction for the cell's size.", "The charges +1 and −1 are stable by 0.11 eV at most, which is within this method's error, so they may not all be stable. HSE06 often makes so wide a gap too narrow, by a few tenths of an eV or, in the widest, by over 2 eV, so levels may lie further from one edge or both than is given, and one just inside the true gap may be missed."], "on_the_method": {"known_error": "This sort of defect wasn't checked systematically, but donors' levels deeper than 0.1 eV were 0.3 eV from measured ones on average, and anion vacancies' 0.5 eV."}}, "run_times": {"this_property": ["Our DFT code, r²SCAN single point, 2 runs (48 atoms): 16 s (8 k-points) and 29 s (36 k-points) on 16 vCPUs (AMD EPYC).", "Our DFT code, r²SCAN single point with band energies, 3 runs (48 atoms): from 18 s (20 k-points, bands at 4 k-points) to 36 s (8 k-points, bands at 28 k-points) on 16 vCPUs (AMD EPYC), summing to 75 s.", "Our DFT code, HSE06 single point with band energies (48 atoms, 4 k-points, bands at 1 k-point): 6.7 min on 32 vCPUs (Intel Xeon).", "Our DFT code, r²SCAN DFPT Γ-point phonons, permittivity and Born charges with their ground state (48 atoms, 12 k-points, 24-point k-mesh for the density and further k-points of its own for the field's response): 7.5 min on 16 vCPUs (AMD EPYC).", "pydefect, finite-size charge corrections, 31 runs: 2 to 4 s each on 4 vCPUs, summing to 75 s.", "Its runs, timed or not, include those on the perfect crystal, and the semilocal search for the defect's structures."]}}